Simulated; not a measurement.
{"formula": "BaF2", "space_group": "Fm-3m", "property": "the elastic constants, and the bulk, shear and Young's moduli", "method": {"name": "small strains, starting from the crystal as relaxed in vdW-DF3-opt2", "program": "VASP 6.6.1", "run_in": "vdW-DF3-opt2", "as_run": ["VASP strained the relaxed crystal, in vdW-DF3-opt2."], "in_general": "The cell is strained slightly along each independent direction, its atoms are relaxed, and the elastic constants are read from the stresses, in the ground state's own method and magnetic order. The moduli are Hill's means for a dense polycrystal at 0 K. They say how a perfect crystal gives at first, and nothing of when it yields or breaks. Our DFT code, VASP or ABINIT gives the forces and stresses, and our own scripts fit the constants to them. Outside our DFT code they also relax the atoms, and they correct VASP's stress for its cutoff."}, "notes": ["VASP strained the relaxed crystal, in vdW-DF3-opt2."], "structure": {"cell": {"a": 6.175}, "sites": [["Ba", "4a", 0, 0, 0], ["F", "8c", 0.25, 0.25, 0.25]], "relaxed_in": "vdW-DF3-opt2", "starting_structure": "a measured one from the Crystallography Open Database"}, "values": {"bulk_modulus_in_GPa": 60, "shear_modulus_in_GPa": 25, "Young's_modulus_in_GPa": 66}, "notes_on_the_results": {"notes": ["Elastic constants in GPa (atoms relaxed under strains of about 1%): C₁₁ = 92.8, C₁₂ = 43.8, C₄₄ = 25.1.", "A polycrystal, by Hill's mean: bulk modulus 60.1 GPa, shear modulus 24.9 GPa, Young's modulus 65.6 GPa, Poisson's ratio 0.32."]}, "run_times": {"this_calculation": ["The learned potential PET-OMat, finite-difference Hessian to precondition DFT's relaxation, 2 runs (3 atoms): 13 s each on 4 vCPUs (AMD EPYC).", "VASP, vdW-DF3-opt2 relaxation in a fixed cell for the elastic constants, 2 runs (3 atoms, 7×7×7 k-mesh, 3 steps): 54 to 62 s each on 16 vCPUs (AMD EPYC).", "Together these used 33 vCPU-minutes."]}}